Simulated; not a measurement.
{"formula": "BaPd3Sn2", "space_group": "P6mm", "property": "orbital make-up of the electronic states", "method": {"name": "r²SCAN, with Löwdin's projections of the states", "program": "our DFT code", "known_error": "In our tests on 61 crystals, our DFT code and VASP agreed within 0.05 eV on a centre and 1 point on a share nine times in ten, but another choice of orbitals often changes a share by 10 to 60% of itself, and typically moves a centre by 0.1 eV, or by 0.3 for an early metal's d and 0.7 for a metal's p."}, "notes": ["Our DFT code projects the states on free atoms' orbitals, made orthogonal by Löwdin's method, and our own script averages over energy, so counts and shares are approximate.", "A shell's centre is the mean energy of the middle 80% of its filled states, over all its element's atoms, and its marks are the means around their 10% and 90% points. Its count includes its share of the bonds, so a formally empty shell has one too.", "Energies are from the Fermi level, and states are counted down to −12 eV, or −17 for Ba 5p, Sn 5s and Sn 5p. A shell may have gaps between its marks, so its centre is a mean and needn't be a level. Weight in a distant band can pull a mark far out, and the centre too.", "Densities of states are of both spins, and are converged to about 5%, except beside narrow peaks and in dips. Those at the Fermi level are averaged over about 0.1 eV, so beside a steep edge they take in its tail.", "The rest of the states lies in shells that aren't named, such as most elements' outer s, or in no orbital, as between the atoms. Most metals' empty p shells aren't projected on, so their neighbours' counts and shares take in part of that weight.", "The empty d shell of Ba is projected on for the shares, and not for the counts.", "The d shell of Ba is wide enough to take in part of the neighbours' states, so its weight at the Fermi level can be too high.", "These states are calculated without spin–orbit coupling, which would split Ba 5p and Sn 5p."], "values": {"filled_shells": {"Ba 5p": {"electrons_per_atom": 6.0, "centre_eV": -14.19, "lower_mark_eV": -14.3, "upper_mark_eV": -13.5}, "Pd 4d": {"electrons_per_atom": 9.4, "centre_eV": -3.4, "lower_mark_eV": -4.8, "upper_mark_eV": -2.2}, "Sn 5s": {"electrons_per_atom": 1.4, "centre_eV": -8.15, "lower_mark_eV": -9.6, "upper_mark_eV": -3.1}, "Sn 5p": {"electrons_per_atom": 2.9, "centre_eV": -3.38, "lower_mark_eV": -6.1, "upper_mark_eV": -0.7}}, "states_at_the_fermi_level_per_eV_per_atom": 0.4, "mean_states_per_eV_per_atom_in_ranges_from_the_fermi_level": {"−1.5 to 0 eV": 0.33, "−0.3 to 0 eV": 0.26, "0 to 0.3 eV": 0.7, "0 to 1.5 eV": 0.49}, "shares_at_the_fermi_level_percent": {"Sn 5p": 32, "Pd 4d": 21, "Ba 5d": 19, "Sn 5s": 7, "the rest": 21}, "states_at_the_fermi_level_per_eV_per_atom_of_its_element": {"Ba 5d": 0.45, "Pd 4d": 0.17, "Sn 5s": 0.082, "Sn 5p": 0.39}}, "structure": {"cell": {"a": 6.104, "c": 4.199}, "sites": [["Ba", "1a", 0, 0, 0], ["Pd", "3c", 0.5, 0, 0.3061], ["Sn", "2b", "1/3", "2/3", 0.7945]], "relaxed_in": "r²SCAN", "starting_structure": "a calculated one, made by putting other elements into a structure from the Materials Project or the Crystallography Open Database and relaxing it with the learned potential PET-OMat"}, "ground_state": {"method": "r²SCAN", "program": "our DFT code", "energy_above_hull_meV_per_atom": 42, "magnetic_order": "none"}, "notes_on_the_results": {"notes": ["Within 1.5 eV of the Fermi level the density of states, per eV and atom and averaged over about 0.1 eV, is highest (0.78) at +0.20 eV. It stays above half of that from −0.03 to +1.18 eV. Within 1.5 eV of the Fermi level it is lowest (0.22) at −0.25 eV."]}, "run_times": {"this_property": ["Our DFT code, r²SCAN single point with density of states, 2 runs (6 atoms, 441 k-points, 2,704-point k-mesh for the density of states): 58 s each on 4 vCPUs (AMD EPYC).", "Of these, the runs added for the analysis of the shells (methods run: r²SCAN) used 3.9 vCPU-minutes.", "Of these, the runs added for the analysis of the Fermi level (methods run: r²SCAN) used 3.9 vCPU-minutes.", "A calculation may also rest on runs that weren't added for it."]}}